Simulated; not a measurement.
{"fragment": "O2", "formula": "O2", "face": "Cu(111)", "about": "Part of a network of reactions for the thermal atomic layer deposition of Cu on itself. The slab was cut from the crystal at rev-vdW-DF2's lattice (a = 3.608 Å), and is 6.2 Å thick, with its lowest 50% of atoms held. In rev-vdW-DF2's tests of this slab with Cl, CO and an adatom, a finer k-mesh than the energies' moved an energy of adsorption by up to 0.02 eV (1.4%), a wider cell (where the site was the same) by 0.03 eV (2.2%), and more held layers by 0.04 eV (3.0%), where the percentages are of those energies' mean size.", "method": "Plane-wave PAW DFT. rev-vdW-DF2 made the structures and vibrations, from starts that learned potentials proposed, and r²SCAN+rVV10, optB88-vdW and RPBE are single points on those structures. optB88-vdW is close kin to rev-vdW-DF2, so their agreement shows little, and RPBE has no dispersion, so it binds large fragments too weakly. A star marks what is adsorbed. Each fragment is alone in its cell on a clean face, where a film that grows is crowded and rough. Energies are electronic, with no zero-point energy unless they say so. The slab is Cu64, with its lowest 32 atoms held, in a cell of 0.90 nm² by 20 Å, with a dipole correction. Its k-mesh is 2×2 shifted for structures and 4×4 shifted for energies, which are extrapolated from a Gaussian smearing of 0.2 eV. Each energy had a search for lower electronic states. rev-vdW-DF2's also tested for a magnet, and the other methods have spin only where it found one. Free molecules and solids were relaxed in rev-vdW-DF2 too, in cells and meshes of their own, and each method has one cutoff for them and the slab. Atoms count as bonded within 1.22 times the sum of their covalent radii plus 0.1 Å, and hollows of different stacking aren't told apart. Wavenumbers are with the slab held still, so by the reduced mass the stretch of a bond to one of its atoms is too low, by up to about half where that atom is much the lighter.", "search": "The learned potential PET-MAD relaxed 40 starts, which were made by bringing the free molecule down onto the face, and as that could put its centre on the slab, 24 more that were docked. It then tried 16 changes to the lowest. Another learned potential relaxed 48 more starts. DFT relaxed 3 of the proposed structures.", "known_errors": ["Against 9 binding energies of H, O and small molecules on Ru, Rh and Ir, derived from measurements, the mean absolute error was 0.33 eV (29% of the mean size) in rev-vdW-DF2, 0.49 (43%) in r²SCAN+rVV10, 0.33 (29%) in optB88-vdW and 0.29 (25%) in RPBE. In rev-vdW-DF2, all of them were too strong. RPBE's error is mostly that of NH₃ and two alkanes, which it binds too weakly or not at all. In rev-vdW-DF2, 7 differences between them of over 0.2 eV (0.61 on average) were 25% off, and 100% had the right sign. So rev-vdW-DF2 missed our pass mark (0.2 eV and 25%, with differences under 50% off and 85% right in sign). Trends between faces are barely tested. No measured case had a halogen, a precursor or a large ligand, or was on Mo or a compound.", "A random 75 early fragments were searched again, about three times as hard and from another seed. In rev-vdW-DF2 that found a state over 0.1 eV lower (3% of a mean formation energy) in 6 of them, by at most 0.8 eV. The larger ones among them had had about 50 to 65 starts on PET-MAD, where later ones have 112."], "first_starts_that_became_something_else_on_PET-MAD": {"2 O*": 3}, "adsorption_energy_eV": {"reaction": "O2(g) → O2*", "unpaired_electrons_in_the_gas": 2, "rev-vdW-DF2": -0.99, "r²SCAN+rVV10": -1.16, "optB88-vdW": -1.06, "RPBE": -0.18, "range": "0.98 eV, 116% of their mean size (0.17 eV without RPBE)", "signs": "agree"}, "formation_energy_eV": {"reaction": "2 H2O(g) → O2* + 2 H2(g)", "rev-vdW-DF2": 3.86, "r²SCAN+rVV10": 3.81, "optB88-vdW": 3.71, "RPBE": 4.54, "range": "0.83 eV, 21% of their mean size (0.15 eV without RPBE)", "signs": "agree"}, "desorption": {"about": "Whole, by detailed balance with an ideal gas, assuming that every collision sticks with no barrier, on 15 sites a nm². It may react sooner. The adsorbate's atoms vibrate harmonically on a rigid slab, with imaginary modes and those under 50 cm⁻¹ raised to that, which understates the entropy of what is loosely bound.", "°C": [200, 300, 400], "rev-vdW-DF2_zero_point_change_on_adsorbing_eV": 0.03, "free_energy_of_adsorption_at_10_Pa_eV": {"rev-vdW-DF2": [0.2, 0.45, 0.69], "r²SCAN+rVV10": [0.03, 0.28, 0.52], "optB88-vdW": [0.13, 0.38, 0.62]}, "log10_rate_constant_per_s": {"rev-vdW-DF2": [6.3, 8.0, 9.2], "r²SCAN+rVV10": [4.5, 6.6, 8.0], "optB88-vdW": [5.6, 7.4, 8.7], "range": [1.8, 1.4, 1.2]}, "unbound_at_this_structure_or_too_weakly_bound_for_a_rate_in": ["RPBE"]}, "in_rev-vdW-DF2": {"bonded": "O to 2 Cu (×2)", "bonds_to_the_slab_Å": {"O1–Cu(s)": [1.92, 2.11], "O2–Cu(s)": [1.92, 2.09]}, "own_bonds_Å": {"O1–O2": 1.51}, "bader_charge_e": -1.06, "bader_charges_e": {"O1": -0.53, "O2": -0.53}, "work_function_eV": {"clean": 5.02, "with_it": 5.42}, "d_band_centre_of_the_bonded_atoms_when_clean_eV": -2.44, "largest_move_of_a_slab_atom_Å": 0.22, "wavenumbers_cm-1": "118 216 266 385 395 617", "poses_and_their_eV_above_it_on_the_structures_mesh": [["O to 2 Cu (×2)", 0.0], ["O to 2 Cu (×2)", 0.02], ["O to 1 Cu; O to 2 Cu", 0.05]], "structure_Å": "O1 0.00 0.00 1.51; O2 1.50 -0.19 1.48; Cu(s) -1.09 -1.19 0.14; Cu(s) -0.02 1.17 -0.02; Cu(s) 1.50 -1.39 -0.02; Cu(s) 2.58 0.98 0.13"}, "run_times": ["a search for a fragment's poses with the learned potential PET-MAD (66 atoms): 207 s on 16 vCPUs (AMD EPYC).", "relaxations with a learned potential, and not DFT (66 atoms): 4 s on one shared H100.", "rev-vdW-DF2 relaxation of a slab, 4 runs (64 to 66 atoms): 33 to 81 s each on 16 vCPUs (AMD EPYC).", "rev-vdW-DF2 single point on a slab, with a search for lower electronic states, 4 runs (64 to 66 atoms): 17 to 689 s each on 16 vCPUs (AMD EPYC, Intel Xeon).", "r²SCAN+rVV10 single point on a slab, with a search for lower electronic states, 2 runs (64 to 66 atoms): 232 to 622 s each on 16 vCPUs (Intel Xeon).", "optB88-vdW single point on a slab, with a search for lower electronic states, 2 runs (64 to 66 atoms): 35 to 107 s each on 16 vCPUs (AMD EPYC, Intel Xeon).", "RPBE single point on a slab, with a search for lower electronic states, 2 runs (64 to 66 atoms): 31 to 40 s each on 16 vCPUs (AMD EPYC).", "rev-vdW-DF2 force constants of an adsorbate by finite differences in the DFT code (66 atoms): 143 s on 16 vCPUs (AMD EPYC)."]}